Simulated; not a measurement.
{"formula": "Pd3Pb", "space_group": "Pm-3m", "property": "relaxed structure and ground state", "method": {"name": "r²SCAN+D3", "program": "dft", "in_general": "The crystal is relaxed with density functional theory in a plane-wave PAW code, using r²SCAN+D3, with spin. That is r²SCAN, a meta-GGA functional, with the D3(BJ) correction for dispersion forces. DFT starts from a learned potential's guess (PET-MAD or PET-OMat) where that lies near the starting structure, and from the starting structure too where the guess goes far. A few collinear magnetic orders are tried wherever a moment survives, and the relaxation keeps the starting symmetry unless such an order lowers it. All this is at 0 K, for perfectly ordered crystals, without zero-point energy, spin–orbit coupling or a Hubbard U. D3 adds an attraction between pairs of atoms, whose strength goes by their elements and their numbers of neighbours. It is used with Becke–Johnson damping and without its three-body term. D4 has one, but its pair terms differ too, since they depend on charges and have other fitted numbers. In the binding between layers, chains or molecules, that difference outweighed the triples in about half of 38 crystals that we compared. For some elements the pairs' strength can change abruptly with the number of neighbours, which put steps of up to 75 meV per atom in the energies of their measured crystals as we scaled the cells. Such steps turned up with Cr, Mn, Fe, Co, Ni, Ge, Mo, Tc, Ru, Pd, In, Sn, W, Re, Tl and Pb, though seldom with some of them."}, "notes": ["The dispersion term of r²SCAN+D3 can change abruptly with an atom's number of neighbours. As we scaled measured crystals' cells, this put steps of up to 2 meV per atom in the energies of some with Pd, and of up to 6 meV per atom in the energies of some with Pb. We didn't check this crystal or its elements' references for such a step. One could make its cell and energy wrong."], "values": {"volume_Å3_per_atom": 16.55, "density_g_per_cm3": 13.21, "formation_energy_eV_per_atom": -0.332, "band_gap_eV": 0.0, "magnetic_order": "none"}, "structure": {"cell": {"a": 4.045}, "sites": [["Pd", "3c", 0, 0.5, 0.5], ["Pb", "1a", 0, 0, 0]], "relaxed_in": "r²SCAN+D3", "starting_structure": "a measured one from the Crystallography Open Database", "before_relaxation": {"space_group": "Pm-3m", "cell": {"a": 4.014}, "sites": [["Pd", "3c", 0, 0.5, 0.5], ["Pb", "1a", 0, 0, 0]]}}, "measured": ["Measured at an unlisted temperature: a = 4.014 Å (Zeitschrift für Metallkunde 37, 137, 1946; COD 1538795). Cells that old were often given in kX units, and so may be 0.2% too short. The relaxed volume is 2.3% larger."], "notes_on_the_results": {"notes": ["Relaxed Pd₃Pb: space group Pm-3m, 4 atoms in the primitive cell, 16.55 Å³ per atom, 13.21 g/cm³", "Neighbours: Pd has 8 Pd at 2.86 Å and 4 Pb at 2.86 Å [cuboctahedron]. Pb has 12 Pd at 2.86 Å [cuboctahedron].", "Formation energy: −0.332 eV per atom, from fcc Pd (space group Fm-3m, ferromagnetic in r²SCAN+D3, unlike the real metal; the moments lower it by about 10 meV per atom) and fcc Pb (space group Fm-3m).", "Magnetism: no moments. No lower state came from starting with parallel spins.", "Band gap (r²SCAN+D3): none, as the valence and conduction bands overlap, by at least 0.62 eV. The density of states at the Fermi level, averaged over about 0.1 eV, is 0.18 per eV per atom."]}, "run_times": {"this_calculation": ["r²SCAN+D3 single point, 4 runs (4 atoms): from 2 s (500 k-points, light settings) to 6 s (500 k-points, spin-polarised, light settings) on 4 vCPUs (AMD EPYC), summing to 16 s.", "r²SCAN+D3 relaxation, 2 runs (4 atoms): 4 s (9×9×9 k-mesh, 5 steps) and 9 s (3,456 k-points, 2 steps) on 4 vCPUs (AMD EPYC).", "r²SCAN+D3 single point with band energies, 4 runs (4 atoms, 686 k-points): from 3 s (bands at 17 k-points) to 8 s (bands at 386 k-points) on 4 vCPUs (AMD EPYC), summing to 19 s.", "s-dftd3, D3 dispersion energies at several volumes (4 atoms): 1 s on 4 vCPUs (AMD EPYC).", "Together these used 3.3 vCPU-minutes."]}}